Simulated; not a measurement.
{"formula": "C18H15BrF3NO", "space_group": "P1", "property": "orbital make-up of the electronic states", "method": {"name": "r²SCAN+rVV10, with Löwdin's projections of the states", "program": "our DFT code", "known_error": "In our tests on 61 crystals, our DFT code and VASP agreed within 0.05 eV on a centre and 1 point on a share nine times in ten, but another choice of orbitals often changes a share by 10 to 60% of itself, and typically moves a centre by 0.1 eV, or by 0.3 for an early metal's d and 0.7 for a metal's p."}, "notes": ["Our DFT code projects the states on free atoms' orbitals, made orthogonal by Löwdin's method, and our own script averages over energy, so counts and shares are approximate.", "A shell's centre is the mean energy of the middle 80% of its filled states, over all its element's atoms, and its marks are the means around their 10% and 90% points. Its count includes its share of the bonds, so a formally empty shell has one too.", "Energies are from the valence-band top, and states are counted down to −12 eV. A shell may have gaps between its marks, so its centre is a mean and needn't be a level. Weight in a distant band can pull a mark far out, and the centre too.", "The shares of the highest filled and the lowest empty state are means over any states that are degenerate with them. Those within 0.3 eV can differ, since a flatter band nearby can outweigh that state.", "The rest of the states lies in shells that aren't named, such as most elements' outer s, or in no orbital, as between the atoms.", "These states are calculated without spin–orbit coupling, which would split Br 4p.", "The remaining notes are on the crystal's structure and ground state.", "In a crystal of molecules, the gap in r²SCAN+rVV10 was typically 35 to 45% narrower than by G₀W₀ in our tests."], "caution": "Some of these results are doubtful; see the notes after them.", "structure": {"cell": {"a": 4.945, "b": 8.098, "c": 10.236, "alpha": 101.13, "beta": 101.77, "gamma": 90.75}, "sites": [["C", "1a", 0, 0, 0], ["C", "1a", 0.0109, 0.6832, 0.7278], ["C", "1a", 0.0191, 0.0409, 0.1403], ["C", "1a", 0.0486, 0.6239, 0.5833], ["C", "1a", 0.0877, 0.9942, 0.7259], ["C", "1a", 0.1769, 0.8503, 0.7936], ["C", "1a", 0.1896, 0.8963, 0.9458], ["C", "1a", 0.2273, 0.9782, 0.2276], ["C", "1a", 0.3966, 0.833, 0.0344], ["C", "1a", 0.4158, 0.8734, 0.1742], ["C", "1a", 0.5112, 0.3666, 0.1356], ["C", "1a", 0.5622, 0.4097, 0.2767], ["C", "1a", 0.6848, 0.436, 0.0675], ["C", "1a", 0.7842, 0.5213, 0.3483], ["C", "1a", 0.8089, 0.1461, 0.5649], ["C", "1a", 0.8651, -0.0034, 0.6283], ["C", "1a", 0.9078, 0.5457, 0.1366], ["C", "1a", 0.9582, 0.5882, 0.2777], ["H", "1a", 0.0407, 0.6, 0.0822], ["H", "1a", 0.091, 0.5875, 0.7856], ["H", "1a", 0.1297, 0.6751, 0.3323], ["H", "1a", 0.2232, 0.1075, 0.7624], ["H", "1a", 0.2428, 0.0116, 0.3367], ["H", "1a", 0.3903, 0.8299, 0.7813], ["H", "1a", 0.3383, 0.2803, 0.0805], ["H", "1a", 0.4267, 0.358, 0.3315], ["H", "1a", 0.5466, 0.7535, -0.0066], ["H", "1a", 0.5808, 0.8247, 0.2412], ["H", "1a", 0.6334, 0.5694, 0.5244], ["H", "1a", 0.7148, 0.8912, 0.5857], ["H", "1a", 0.7922, 0.693, 0.7316], ["H", "1a", 0.8379, 0.0509, 0.9328], ["H", "1a", 0.8712, 0.1221, 0.1811], ["O", "1a", 0.2797, 0.6256, 0.5557], ["N", "1a", 0.8126, 0.5711, 0.49], ["Br", "1a", 0.6125, 0.3825, 0.8737], ["F", "1a", 0.5509, 0.2002, 0.5686], ["F", "1a", 0.8203, 0.1109, 0.4313], ["F", "1a", 0.9878, 0.2783, 0.6241]], "relaxed_in": "r²SCAN+rVV10", "starting_structure": "a measured one from the Crystallography Open Database"}, "values": {"filled_shells": {"C 2p": {"electrons_per_atom": 2.7, "centre_eV": -4.86, "lower_mark_eV": -9.5, "upper_mark_eV": -1.0}, "H 1s": {"electrons_per_atom": 0.7, "centre_eV": -5.74, "lower_mark_eV": -9.7, "upper_mark_eV": -3.0}, "O 2p": {"electrons_per_atom": 4.7, "centre_eV": -3.26, "lower_mark_eV": -7.0, "upper_mark_eV": -0.8}, "N 2p": {"electrons_per_atom": 3.7, "centre_eV": -5.91, "lower_mark_eV": -10.4, "upper_mark_eV": -0.9}, "Br 4p": {"electrons_per_atom": 5.0, "centre_eV": -2.44, "lower_mark_eV": -5.6, "upper_mark_eV": -1.2}, "F 2p": {"electrons_per_atom": 5.2, "centre_eV": -6.19, "lower_mark_eV": -9.7, "upper_mark_eV": -4.4}}, "shares_within_0.3_eV_of_the_valence_band_top_percent": {"C 2p": 58, "N 2p": 17, "Br 4p": 15, "O 2p": 8, "H 1s": 1, "the rest": 1}, "shares_within_0.3_eV_of_the_conduction_band_bottom_percent": {"C 2p": 84, "O 2p": 4, "H 1s": 2, "Br 4p": 1, "F 2p": 1, "N 2p": 1, "the rest": 8}, "shares_of_the_highest_filled_state_percent": {"C 2p": 57, "N 2p": 18, "Br 4p": 15, "O 2p": 8, "H 1s": 1, "the rest": 1}, "shares_of_the_lowest_empty_state_percent": {"C 2p": 86, "H 1s": 1, "O 2p": 1, "F 2p": 1, "the rest": 10}}, "ground_state": {"method": "r²SCAN+rVV10", "program": "our DFT code", "energy_above_hull_meV_per_atom": 237, "magnetic_order": "none"}, "notes_on_the_results": {"notes": ["What a shell has below the lowest energy that is counted, as in the 2s bands of N, O and F, is left out, so its count can be short. That limit may run through a band here, so the marks and centres of N 2p may depend on it.", "The remaining notes are on the crystal's structure and ground state.", "Its volume ends 6% smaller than in the measured structure from which it began. The calculation leaves out thermal and zero-point expansion."]}, "run_times": {"this_property": ["Our DFT code, r²SCAN+rVV10 single point with density of states (39 atoms, 60 k-points, 504-point k-mesh for the density of states): 2.2 min on 16 vCPUs (AMD EPYC)."]}}